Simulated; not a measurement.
{"formula": "SnGe3Se4", "space_group": "Pmn2_1", "property": "orbital make-up of the electronic states", "method": {"name": "r²SCAN+rVV10, with Löwdin's projections of the states", "program": "our DFT code", "known_error": "In our tests on 61 crystals, our DFT code and VASP agreed within 0.05 eV on a centre and 1 point on a share nine times in ten, but another choice of orbitals often changes a share by 10 to 60% of itself, and typically moves a centre by 0.1 eV, or by 0.3 for an early metal's d and 0.7 for a metal's p."}, "notes": ["Our DFT code projects the states on free atoms' orbitals, made orthogonal by Löwdin's method, and our own script averages over energy, so counts and shares are approximate.", "A shell's centre is the mean energy of the middle 80% of its filled states, over all its element's atoms, and its marks are the means around their 10% and 90% points. Its count includes its share of the bonds, so a formally empty shell has one too.", "Energies are from the valence-band top, and states are counted down to −17 eV. A shell may have gaps between its marks, so its centre is a mean and needn't be a level. Weight in a distant band can pull a mark far out, and the centre too.", "The shares of the highest filled and the lowest empty state are means over any states that are degenerate with them. Those within 0.3 eV can differ, since a flatter band nearby can outweigh that state.", "The rest of the states lies in shells that aren't named, such as most elements' outer s, or in no orbital, as between the atoms.", "These states are calculated without spin–orbit coupling, which would split Se 4p and Sn 5p."], "caution": "The crystal's structure or ground state is in some doubt; see the notes after the results.", "structure": {"cell": {"a": 7.354, "b": 11.109, "c": 5.952}, "sites": [["Sn", "2a", 0, 0.1542, 0], ["Ge", "2a", 0, 0.8241, 0.4824], ["Ge", "4b", 0.2533, 0.6633, 0.9814], ["Se", "2a", 0, 0.1781, 0.5247], ["Se", "2a", 0, 0.8154, 0.0408], ["Se", "4b", 0.2454, 0.67, 0.5398]], "relaxed_in": "r²SCAN+rVV10", "starting_structure": "a calculated one from the Alexandria database"}, "values": {"filled_shells": {"Sn 5s": {"electrons_per_atom": 1.8, "centre_eV": -6.1, "lower_mark_eV": -9.5, "upper_mark_eV": -1.3}, "Sn 5p": {"electrons_per_atom": 1.8, "centre_eV": null, "lower_mark_eV": null, "upper_mark_eV": -1.3}, "Ge 4s": {"electrons_per_atom": 1.8, "centre_eV": -7.16, "lower_mark_eV": -11.3, "upper_mark_eV": -1.5}, "Ge 4p": {"electrons_per_atom": 2.0, "centre_eV": null, "lower_mark_eV": null, "upper_mark_eV": -1.3}, "Se 4p": {"electrons_per_atom": 4.4, "centre_eV": -3.31, "lower_mark_eV": -7.1, "upper_mark_eV": -1.3}}, "shares_within_0.3_eV_of_the_valence_band_top_percent": {"Se 4p": 67, "Ge 4s": 14, "Ge 4p": 10, "Sn 5s": 5, "Sn 5p": 3, "the rest": 2}, "shares_within_0.3_eV_of_the_conduction_band_bottom_percent": {"Ge 4p": 46, "Sn 5p": 23, "Se 4p": 18, "Ge 4s": 4, "Sn 5s": 1, "the rest": 7}, "shares_of_the_highest_filled_state_percent": {"Se 4p": 69, "Ge 4s": 14, "Ge 4p": 9, "Sn 5s": 5, "Sn 5p": 2, "the rest": 1}, "shares_of_the_lowest_empty_state_percent": {"Ge 4p": 48, "Sn 5p": 24, "Se 4p": 17, "Ge 4s": 4, "Sn 5s": 1, "the rest": 7}}, "ground_state": {"method": "r²SCAN+rVV10", "program": "our DFT code", "energy_above_hull_meV_per_atom": 136, "magnetic_order": "none"}, "notes_on_the_results": {"notes": ["Part of Sn 5p lies far down, among the s bands, which pull its lower mark down to −12.3 eV, and can pull its centre too, which comes out at −3.91 eV, so neither is given as a value.", "Part of Ge 4p lies far down, among the s bands, which pull its lower mark down to −12.0 eV, and can pull its centre too, which comes out at −3.91 eV, so neither is given as a value.", "The remaining notes are on the crystal's structure and ground state.", "In r²SCAN+rVV10, a gap as narrow as this crystal's is often half the real one, or less."]}, "run_times": {"this_property": ["Our DFT code, r²SCAN+rVV10 single point with density of states (16 atoms, 60 k-points, 400-point k-mesh for the density of states): 2.2 min on 16 vCPUs (Intel Xeon)."]}}